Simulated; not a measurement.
{"material": "amorphous In₅₄Ge₂₅Sn₁₅Zn₆ oxide", "family": "amorphous oxide semiconductors", "design": {"base": "In", "second": "Zn", "second_percent": 6, "third": "Sn", "third_percent": 15, "fourth": "Ge", "fourth_percent": 25}, "nominal_atomic_percent": {"Ge": 9.36, "In": 20.22, "O": 62.55, "Sn": 5.62, "Zn": 2.25}, "method": "One cell of this glass, which learned potentials quenched from the melt and DFT then relaxed. One cell's values scatter about the glass's. Springs kept the hot anions from pairing. So fast a quench leaves more disorder than a real glass has, and the composition may really crystallise or unmix. VASP then calculated the cells in r²SCAN+rVV10 at one k-point, without spin. A cell counts as relaxed if no force is over 0.15 eV/Å. A learned potential proposes how the ions follow a strain or a field, and directions in which it slides are pinned. That can leave one cell's modulus a fifth too high. The moduli are Voigt's averages, an upper bound. Neighbours are counted within 1.32 times the cation's usual distance to its three nearest anions, and their means are over the cations. The mean bond length averages each kind of bond's median. The formation energy is from the elements' crystals and molecules, whose runs had their own cutoff and k-meshes, with no correction. The electrons' responses are plain r²SCAN's. The spectrum is of independent electrons on a finer mesh, with the empty bands raised by HSE06's shift. Tauc's line is fitted where α is 30,000 to 200,000 per cm, and no gap is given where it ends well below the cells' lowest transitions. The index is at 633 nm, from ε∞ in a finite field, with that spectrum's dispersion.", "check_against_measurements": {"summary": "Against measurements on dense films and bulk glasses of oxides and oxynitrides, this method's mean error, and its root-mean-square error in a change, were: density 1% low and 5% (45 cases); Young's modulus 18% low and 21% (29 cases); index 1% high and 3% (34 cases); dielectric constant κ 3% low and 37% (76 cases); Tauc gap 13% low and 23% (31 cases, and 1 with no value). Over amorphous materials of all sorts, they were 1% high and 2% for 50 bond lengths, and 1% high and 13% for 53 coordination numbers. No formation energy or thermal conductivity was compared.", "properties": {"density": {"bar": "met", "least_change_taken_as_resolved": "12%"}, "Young's modulus": {"bar": "missed, with an error in a change of 21% (23% among films), against a bar of 11% and 64% for predicting no change", "least_change_taken_as_resolved": "26%"}, "refractive index": {"bar": "missed, with an error in a change of 4.1% among films, against a bar of 3.5% and 19% for predicting no change", "least_change_taken_as_resolved": "7%"}, "dielectric constant κ": {"bar": "missed, with an error in a change of 37% (45% among films), against a bar of 15% and 90% for predicting no change", "least_change_taken_as_resolved": "57%"}, "mean bond length": {"bar": "missed, with an error in a change of 2.7% among films, against a bar of 2% and 22% for predicting no change", "least_change_taken_as_resolved": "4%"}, "mean coordination number": {"bar": "missed, with an error in a change of 13% (15% among films), against a bar of 10% and 69% for predicting no change", "least_change_taken_as_resolved": "17%"}}}, "atoms_in_the_cell": {"Ge": 10, "In": 20, "O": 62, "Sn": 5, "Zn": 2}, "density_g_per_cm3": 6.046, "youngs_modulus_gpa": 98.302, "mean_coordination": 5.405, "mean_bond_length_angstrom": 2.055, "formation_energy_ev_per_atom": -1.778, "bulk_modulus_gpa": 92.328, "shear_modulus_gpa": 37.164, "failures": [], "structure_from_the_learned_potential": {"cubic_cell_side_angstrom": 10.961, "positions_angstrom": {"Ge": [[8.79, 6.428, 2.018], [6.201, 2.92, 10.234], [3.529, 4.804, 10.722], [6.237, 2.005, 4.81], [7.366, 9.817, 4.596], [6.112, 6.425, 3.368], [3.955, 6.802, 5.698], [0.1, 2.714, 3.733], [3.703, 7.433, 1.672], [2.357, 10.905, 8.314]], "In": [[0.026, 4.668, 10.426], [7.744, 8.644, 7.399], [5.033, 10.667, 2.268], [8.942, 2.996, 1.32], [8.622, 4.224, 5.033], [0.805, 8.649, 6.439], [10.685, 8.49, 9.555], [2.4, 2.616, 1.709], [5.596, 10.857, 9.552], [0.6, 8.303, 2.222], [9.812, 0.717, 5.752], [10.148, 5.994, 7.493], [6.131, 5.398, 7.863], [9.598, 0.915, 9.868], [2.158, 10.886, 4.338], [4.053, 2.522, 7.647], [4.836, 9.899, 6.082], [0.658, 2.686, 7.413], [7.92, 2.724, 7.734], [3.049, 3.602, 4.724]], "O": [[5.81, 1.574, 3.058], [2.232, 6.954, 2.466], [9.796, 9.463, 2.043], [0.444, 4.466, 8.385], [0.303, 2.354, 1.853], [2.485, 3.566, 6.715], [6.247, 10.312, 0.464], [4.306, 6.245, 7.307], [9.841, 2.965, 10.402], [8.379, 4.706, 7.106], [5.389, 6.049, 4.917], [10.035, 6.43, 9.729], [4.605, 2.285, 5.464], [0.804, 10.685, 5.854], [1.92, 1.602, 8.643], [3.568, 4.504, 9.034], [5.074, 7.703, 2.772], [0.699, 8.06, 4.422], [4.917, 1.861, 9.498], [10.65, 2.75, 5.547], [4.685, 3.608, 0.377], [6.54, 8.536, 5.506], [3.734, 9.134, 1.215], [9.468, 3.567, 3.254], [1.927, 4.284, 0.381], [8.88, 0.785, 1.019], [8.818, 9.872, 5.563], [3.413, 10.342, 9.645], [1.08, 9.714, 8.336], [9.007, 9.78, 10.034], [7.44, 1.651, 9.463], [7.927, 2.131, 5.671], [7.101, 9.818, 2.874], [7.249, 6.986, 8.573], [3.534, 0.28, 7.048], [6.672, 3.689, 4.122], [6.128, 5.376, 1.988], [1.146, 4.224, 3.612], [9.791, 8.193, 7.557], [6.142, 9.905, 7.859], [3.388, 0.847, 1.223], [10.212, 5.643, 5.385], [8.081, 7.597, 0.863], [6.839, 4.484, 9.701], [5.944, 3.409, 7.391], [3.353, 8.421, 5.899], [6.375, 0.204, 5.235], [10.486, 6.513, 2.464], [9.795, 1.484, 7.81], [3.94, 6.448, 0.225], [7.892, 6.561, 3.564], [8.859, 5.101, 0.862], [3.766, 3.77, 2.804], [10.23, 1.006, 3.716], [2.662, 5.773, 5.067], [4.062, 10.326, 4.079], [0.533, 0.318, 10.947], [1.13, 8.57, 0.155], [1.407, 10.291, 2.415], [6.916, 2.707, 0.907], [1.878, 1.93, 3.893], [1.161, 6.865, 7.427]], "Sn": [[2.291, 10.28, 0.388], [5.662, 3.478, 2.294], [8.09, 9.681, 0.977], [0.797, 6.083, 4.184], [10.661, 0.343, 1.879]], "Zn": [[8.017, 6.172, 10.202], [2.383, 5.41, 7.749]]}}, "structure_relaxed_by_dft": {"cubic_cell_side_angstrom": 10.918, "positions_angstrom": {"Ge": [[8.741, 6.376, 2.02], [6.178, 2.824, 10.22], [3.563, 4.8, 10.709], [6.249, 1.986, 4.802], [7.409, 9.739, 4.564], [6.092, 6.396, 3.419], [3.873, 6.842, 5.64], [0.116, 2.717, 3.706], [3.728, 7.415, 1.702], [2.298, 10.845, 8.244]], "In": [[0.032, 4.638, 10.402], [7.621, 8.499, 7.417], [5.054, 10.638, 2.24], [8.931, 2.958, 1.31], [8.604, 4.246, 5.023], [0.618, 8.658, 6.376], [10.66, 8.41, 9.5], [2.425, 2.599, 1.706], [5.521, 10.749, 9.505], [0.608, 8.268, 2.183], [9.736, 0.765, 5.732], [10.134, 5.951, 7.472], [5.765, 5.38, 8.067], [9.566, 0.876, 9.795], [2.162, 10.816, 4.341], [4.059, 2.431, 7.568], [4.834, 9.869, 5.999], [0.669, 2.703, 7.393], [7.867, 2.804, 7.762], [3.046, 3.595, 4.717]], "O": [[5.834, 1.566, 3.05], [2.247, 6.922, 2.48], [9.773, 9.414, 2.017], [0.551, 4.487, 8.382], [0.315, 2.351, 1.816], [2.519, 3.573, 6.714], [6.231, 10.259, 0.44], [4.161, 6.432, 7.304], [9.798, 2.945, 10.32], [8.469, 4.672, 7.099], [5.298, 5.996, 4.931], [9.98, 6.383, 9.713], [4.599, 2.225, 5.43], [0.785, 10.697, 5.841], [1.945, 1.605, 8.598], [3.729, 4.616, 8.999], [5.073, 7.703, 2.833], [0.668, 8.055, 4.374], [4.876, 1.811, 9.448], [10.639, 2.772, 5.519], [4.673, 3.555, 0.398], [6.553, 8.457, 5.466], [3.751, 9.101, 1.204], [9.439, 3.578, 3.239], [1.955, 4.262, 0.347], [8.852, 0.761, 0.99], [8.892, 9.81, 5.467], [3.361, 10.243, 9.563], [0.954, 9.731, 8.283], [8.969, 9.697, 9.974], [7.406, 1.59, 9.411], [7.904, 2.143, 5.69], [7.105, 9.765, 2.845], [7.062, 6.908, 8.625], [3.5, 0.253, 6.988], [6.66, 3.697, 4.126], [6.098, 5.38, 2.002], [1.17, 4.215, 3.552], [9.656, 8.12, 7.524], [6.069, 9.816, 7.807], [3.414, 0.85, 1.167], [10.208, 5.655, 5.352], [8.023, 7.551, 0.883], [6.826, 4.38, 9.666], [5.886, 3.456, 7.337], [3.285, 8.471, 5.735], [6.426, 0.176, 5.22], [10.457, 6.467, 2.412], [9.769, 1.512, 7.779], [3.992, 6.436, 0.256], [7.882, 6.5, 3.601], [8.789, 5.047, 0.864], [3.776, 3.776, 2.81], [10.179, 1.021, 3.687], [2.589, 5.759, 5.094], [4.082, 10.354, 4.034], [0.538, 0.305, 10.888], [1.159, 8.507, 0.133], [1.426, 10.254, 2.395], [6.905, 2.655, 0.929], [1.89, 1.916, 3.868], [1.114, 6.952, 7.476]], "Sn": [[2.295, 10.236, 0.378], [5.671, 3.469, 2.306], [8.07, 9.622, 0.952], [0.798, 6.071, 4.122], [10.63, 0.339, 1.866]], "Zn": [[7.97, 6.103, 10.166], [2.359, 5.456, 7.728]]}}, "run_times": ["melt and quench on the learned potential PET-MAD-S 1.6 (with VASP's single points, to correct its pressure), 6 runs (98 to 99 atoms): 4,107 to 7,948 s each on 16 vCPUs (AMD EPYC).", "r²SCAN+rVV10 relaxation in VASP, 6 runs (98 to 99 atoms): 1,065 to 5,375 s each on 16 vCPUs (AMD EPYC, Intel Xeon).", "r²SCAN response to a field in VASP, 4 runs (98 to 99 atoms): 1,768 to 4,342 s each on 16 vCPUs (AMD EPYC, Intel Xeon).", "r²SCAN+rVV10 force constants in VASP, 4 runs (98 to 99 atoms): 1,548 to 2,748 s each on 16 vCPUs (AMD EPYC, Intel Xeon).", "r²SCAN+rVV10 elastic constants in VASP, 5 runs (98 to 99 atoms): 3,035 to 3,830 s each on 16 vCPUs (AMD EPYC, Intel Xeon).", "HSE06 levels in VASP, 4 runs (98 to 99 atoms): 247 to 591 s each on 16 vCPUs (AMD EPYC, Intel Xeon).", "r²SCAN optical spectrum in VASP, 4 runs (98 to 99 atoms): 1,736 to 3,329 s each on 16 vCPUs (AMD EPYC).", "r²SCAN+rVV10 elastic constants in VASP, with no result: 3,573 s on 16 vCPUs (AMD EPYC).", "r²SCAN response to a field in VASP (again, by damped steps, as the Born charges had missed their sum rule) (98 atoms): 8,990 s on 16 vCPUs (AMD EPYC)."]}